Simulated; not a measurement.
{"title": "On Co(0001) with an adatom, one Co atom takes 2 Cl and then 1 CO", "sort": "ligands on a metal's adatom", "process": "A model of a step in thermal atomic layer etching. Materials and reagents are varied systematically, so this pair needn't be a known or workable etch.", "surface": "Co(0001) with an adatom. The reacting atom is the added Co. It starts with 3 Co as neighbours.", "notation": "Each energy is that of its equation's right side less the left, so it's negative where energy is released. What isn't in square brackets is a gas.", "series": [{"series": "On metals with an adatom, a metal atom takes 2 Cl and then 1 CO", "what_changes": "the surface", "here": "Co(0001) with an adatom"}, {"series": "On Co(0001) with an adatom, one Co atom takes 2 Cl and then 1 of a neutral base", "what_changes": "the ligand", "here": "CO"}, {"series": "On Co(0001) with an adatom, one Co atom takes 2 Cl and then one CO after another", "what_changes": "their number", "here": 1}], "method": {"slab": "The slab was cut from the crystal at r²SCAN+rVV10's lattice, with 3 atomic layers, of which the lowest is held at the bulk's places. One further atom sits where the crystal would go on. For this record DFT relaxed all but the 25 held atoms of the slab's 76 (Co₇₆), in a periodic cell of 12.32 by 12.32 Å at 60° (1.31 nm²) that is 25 Å high.", "dft": "Plane-wave PAW DFT in our DFT code, with a cutoff of 570 eV (around which the plane waves fade out), a 3×3 mesh of k-points centred on Γ, Gaussian smearing of 0.1 eV and a dipole correction. Each gas is one molecule in a box, at the same cutoff. Structures were converged on r²SCAN+rVV10's own forces, to 0.03 eV/Å unless a doubt says otherwise, by our optimiser, in which a learned potential only chooses the next point. Each energy is then a single point with a search for lower electronic states, magnetic ones included. That search keeps the metal's magnetic order.", "search": "Each changed surface was searched with the potential PET-MAD-S 1.6, learned from r²SCAN without spin, with D3(BJ) added, in 144 relaxations from random starts, short hot dynamics and ligands placed anew. The lowest forms were then annealed and ranked again by a second learned potential, for further starts. Only forms in which every ligand is whole and bonded to the reacting atom, and no other metal atom has moved by over 1.6 Å, were counted. Each ligand also had to be no more than 0.3 Å further from the adatom than from the terrace. Molecules' shapes and spins were searched with the learned potential OrbMol-v2. DFT relaxed the lowest one or few of each, and its own lowest is given. A lower form may exist.", "crystal": "The bulk crystal is Co in the space group P6_3/mmc, relaxed in r²SCAN+rVV10, with a 22×22×12 mesh of k-points."}, "known_errors": ["This sort of step hasn't been checked against measurements on surfaces.", "A search with twice the effort and another seed led DFT to a form of one of the changed surfaces over 0.1 eV lower in 11 of 46 repeated cases (by up to 1.33 eV). Those repeats were made without any deeper search. On halides, slabs with 1.5 to 2.1 times the atoms changed 12 cases' energies by 0.076 eV on average (2.1% of their mean size), and by at most 0.22. VASP, on the same structures and where it found the same total moments, changed 26 cases' energies by 0.035 eV on average (1.3% of their mean size), and by at most 0.18. A finer k-mesh changed 24 cases' energies by 0.007 eV on average (0.2% of their mean size), and by at most 0.08.", "Molecules and crystals passed our check of the changes between like cases, against measured or tabulated enthalpies, which include the vibrations that these energies lack. r²SCAN+rVV10's mean errors, with their shares of the enthalpies' mean size, were 0.17 eV (5%) for 19 sublimations of halides, 0.10 eV (9%) for 13 gaseous dimers and adducts, 0.31 eV (33%) for 9 gas reactions that each exchange two to four F for Cl (half of it from InF₃ alone) and 0.33 eV (35%) for 4 reactions that form gaseous acetylacetonates. In the first two groups its values mostly lie above the enthalpies. On r²SCAN+rVV10's structures the four shares were 4, 8, 50 and 52% in HSE06-D3(BJ); 11, 10, 39 and 46% in rev-vdW-DF2; 43, 42, 41 and 53% in RPBE; 4, 5, 35 and 24% in ωB97M-V.", "No carbonyl was checked against measurements, and these methods may all bind CO far too strongly. The hybrids bind two CO to gaseous CoCl₂, NiCl₂ and CuCl 24 to 59% more weakly than r²SCAN+rVV10 does.", "Energies are electronic ones, extrapolated to no smearing, with no zero-point, thermal or entropy terms and no spin–orbit coupling. They hold for this slab and coverage, and the slab's size wasn't varied for this case.", "These are differences between minima. No barrier was calculated, nor any decomposition of the ligands, and each gas is the one written molecule, though some would condense or form larger ones."], "values": [{"quantity": "energy to take up the last ligand", "definition": "[the surface with 2 Cl on its Co atom] + CO → [the surface with 2 Cl and 1 CO on its Co atom]", "eV": {"r²SCAN+rVV10": -1.7, "rev-vdW-DF2": -1.64, "RPBE": -0.98}}, {"quantity": "energy for the atom to leave with its ligands", "definition": "[the surface with 2 Cl and 1 CO on its Co atom] → [the surface without its Co atom] + CoCl₂(CO)", "eV": {"r²SCAN+rVV10": 4.26, "rev-vdW-DF2": 3.61, "RPBE": 1.95}, "agreement": "The 2 methods with dispersion agree on the sign, and span 0.65 eV, or 15% of r²SCAN+rVV10's value. RPBE, without dispersion, has the same sign as r²SCAN+rVV10."}, {"quantity": "energy of the whole removal from this site", "definition": "[the starting surface] + 2 HCl + CO → [the surface without its Co atom] + CoCl₂(CO) + H₂", "eV": {"r²SCAN+rVV10": -0.73, "rev-vdW-DF2": -0.78, "RPBE": -0.75}, "agreement": "The 2 methods with dispersion agree on the sign, and span 0.05 eV, or 7% of r²SCAN+rVV10's value. RPBE, without dispersion, has the same sign as r²SCAN+rVV10."}, {"quantity": "energy of the whole removal from the bulk crystal", "definition": "[one Co atom's share of the bulk crystal] + 2 HCl + CO → CoCl₂(CO) + H₂", "eV": {"r²SCAN+rVV10": 0.12, "rev-vdW-DF2": 0.3, "RPBE": 0.09}, "agreement": "The 2 methods with dispersion agree on the sign, and span 0.18 eV, or 150% of r²SCAN+rVV10's value. RPBE, without dispersion, has the same sign as r²SCAN+rVV10."}], "notes": ["In the search for the surface with 2 Cl and 1 CO on its Co atom, the learned potential met a form 0.21 eV below its own lowest, in which a ligand was no longer bonded to the reacting atom, and which DFT didn't calculate. That form was passed over, so the state may be metastable.", "For CoCl₂(CO), a form whose total moment is 2 μB larger lies only 0.00 eV higher in r²SCAN+rVV10. The other methods didn't calculate it."], "states": {"about": "All of these are r²SCAN+rVV10's, unless a key names another method. An atom's number is its place in the cell, and a bonded neighbour is any atom within about 1.3 times the sum of the covalent radii. Atoms' moments are Hirshfeld's. Where a molecule has no bound empty level, its LUMO is a state of its box. A d band's centre is taken from 10 eV below the Fermi level to 5 eV above. The dipole is the whole cell's, and is positive where its positive end is on top. Numbers differ from state to state. Positions are those of the reacting atom, its ligands and their bonded neighbours, or of the atoms around a vacancy, with the vacuum along +z.", "each": [{"state": "the starting surface", "formula": "Co₇₆", "bonded_neighbours_Å": {"Co76": "Co69 2.24, Co68 2.25, Co64 2.25"}, "bonds_that_tie_it_to_the_surface_Å": {"Co76": [2.24, 2.25, 2.25]}, "bader_charges_e": {"Co76": 0.11}, "moments_muB": {"cell": 134.24, "Co76": 2.3}, "work_function_eV": 4.73, "d_band_centres_from_the_fermi_level_eV": {"Co76": -2.08}, "cell's_moment_by_method_muB": {"r²SCAN+rVV10": 134.2, "rev-vdW-DF2": 128.9, "RPBE": 128.9}, "dipole_e_Å": 0.25, "positions_Å": "Co64 9.86 4.18 9.93; Co68 8.59 6.41 9.95; Co69 11.16 6.42 9.93; Co76 9.89 5.67 11.62"}, {"state": "the surface with 2 Cl on its Co atom", "formula": "Co₇₆Cl₂", "other_starts_relaxed_by_dft_lie_higher_by_eV": [0.02, 0.03, 0.04, 0.08], "bonded_neighbours_Å": {"Co76": "Cl78 2.27, Cl77 2.28, Co64 2.28, Co69 2.35, Co65 2.63, Co68 2.63"}, "bonds_that_tie_it_to_the_surface_Å": {"Co76": [2.28, 2.35, 2.63, 2.63]}, "ligands'_bonds_to_metal_atoms_Å": ["Cl: Cl77–Co65 2.36, Cl77–Co70 2.52, Cl77–Co76 2.28", "Cl: Cl78–Co63 2.52, Cl78–Co68 2.40, Cl78–Co76 2.27"], "rise_from_its_starting_place_Å": 0.08, "bader_charges_e": {"Co76": 0.52, "Cl77": -0.58, "Cl78": -0.58, "sum over the ligands": -1.16}, "moments_muB": {"cell": 132.45, "Co76": 2.02, "Cl77": 0.07, "Cl78": 0.07}, "work_function_eV": 4.82, "d_band_centres_from_the_fermi_level_eV": {"Co76": -1.93}, "dipole_e_Å": 0.16}, {"state": "the surface with 2 Cl and 1 CO on its Co atom", "formula": "Co₇₆COCl₂", "other_starts_relaxed_by_dft_lie_higher_by_eV": [0.04, 0.05], "bonded_neighbours_Å": {"Co76": "C79 1.98, Co69 2.25, Co64 2.35, Co68 2.56, Co65 2.78, Cl78 2.38, Cl77 2.45"}, "bonds_that_tie_it_to_the_surface_Å": {"Co76": [2.25, 2.35, 2.56, 2.78]}, "ligands'_bonds_to_metal_atoms_Å": ["Cl: Cl77–Co70 2.38, Cl77–Co74 2.42, Cl77–Co76 2.45", "Cl: Cl78–Co68 2.36, Cl78–Co73 2.47, Cl78–Co76 2.38", "CO: C79–Co60 2.30, C79–Co64 1.96, C79–Co65 2.01, C79–Co76 1.98"], "rise_from_its_starting_place_Å": 0.08, "bader_charges_e": {"Co76": 0.58, "Cl77": -0.57, "Cl78": -0.58, "C79": 0.45, "sum over the ligands": -1.82}, "moments_muB": {"cell": 132.3, "Co76": 1.81, "Cl77": 0.08, "Cl78": 0.07, "C79": -0.11}, "work_function_eV": 5.05, "d_band_centres_from_the_fermi_level_eV": {"Co76": -1.7}, "cell's_moment_by_method_muB": {"r²SCAN+rVV10": 132.3, "rev-vdW-DF2": 128.2, "RPBE": 128.4}, "dipole_e_Å": 0.01, "positions_Å": "Co60 11.08 2.08 9.92; Co64 9.81 4.20 9.99; Co65 12.25 4.26 10.08; Co68 8.64 6.35 10.07; Co69 11.15 6.46 9.72; Co70 13.59 6.40 10.04; Co73 9.82 8.58 10.00; Co74 12.35 8.55 10.07; Co76 10.48 5.65 11.70; Cl77 12.44 7.09 12.00; Cl78 9.05 7.51 12.09; C79 10.94 3.73 11.52; O80 11.02 3.03 12.49"}, {"state": "CO", "formula": "CO", "bader_charges_e": {"C1": 1.21}}, {"state": "the surface without its Co atom", "formula": "Co₇₅", "moments_muB": {"cell": 129.37}, "work_function_eV": 5.03, "dipole_e_Å": -0.01}, {"state": "CoCl₂(CO)", "formula": "CoCOCl₂", "other_starts_relaxed_by_dft_lie_higher_by_eV": [0.0], "bonded_neighbours_Å": {"Co1": "C4 1.71, Cl2 2.08, Cl3 2.08"}, "bader_charges_e": {"Co1": 1.0, "Cl2": -0.49, "Cl3": -0.49, "C4": 1.11}, "moments_muB": {"molecule": 1.0, "Co1": 0.98}, "homo_lumo_gap_eV": {"r²SCAN+rVV10": 1.56}, "positions_Å": "Co1 8.06 7.91 8.89; Cl2 9.59 6.88 9.83; Cl3 6.40 9.15 8.71; C4 8.32 7.48 7.25; O5 8.50 7.20 6.16"}, {"state": "HCl", "formula": "HCl", "bonded_neighbours_Å": {"H1": "Cl2 1.28"}, "bader_charges_e": {"H1": 0.29, "Cl2": -0.29}}, {"state": "H₂", "formula": "H₂", "bonded_neighbours_Å": {"H1": "H2 0.74"}, "bader_charges_e": {"H1": 0.0, "H2": 0.0}}]}, "run_times": ["r²SCAN+rVV10 relaxation in our DFT code, with the learned potential PET-OMat choosing the steps, 7 runs (75 to 78 atoms): 957 to 6,984 s each on 32 vCPUs (AMD EPYC, Intel Xeon).", "r²SCAN+rVV10 single point in our DFT code, with a search for lower electronic states, 10 runs (75 to 80 atoms): 487 to 2,042 s each on 32 vCPUs (AMD EPYC, Intel Xeon).", "rev-vdW-DF2 single point in our DFT code, with a search for lower electronic states, 4 runs (75 to 80 atoms): 205 to 350 s each on 32 vCPUs (AMD EPYC, Intel Xeon).", "RPBE single point in our DFT code, with a search for lower electronic states, 4 runs (75 to 80 atoms): 283 to 727 s each on 32 vCPUs (Intel Xeon).", "search for low forms with the learned potential PET-MAD and D3(BJ), 4 runs (75 to 80 atoms): 700 to 1,083 s each on 16 vCPUs (AMD EPYC, Intel Xeon).", "anneals by molecular dynamics, and relaxations with a learned potential, and not DFT, 3 runs (75 to 80 atoms): 38 to 81 s each on one shared H100.", "r²SCAN+rVV10 relaxation in our DFT code, with the learned potential PET-MAD choosing the steps, 3 runs (80 atoms): 1,458 to 3,320 s each on 32 vCPUs (AMD EPYC).", "search for a molecule's low forms with the learned potential OrbMol-v2, 4 runs (2 to 5 atoms): 7 to 16 s each on 8 vCPUs (AMD EPYC, Intel Xeon).", "r²SCAN+rVV10 relaxation of a molecule in our DFT code, with the learned potential OrbMol-v2 choosing the steps, 5 runs (2 to 5 atoms): 10 to 153 s each on 16 vCPUs (AMD EPYC).", "r²SCAN+rVV10 single point of a molecule in our DFT code, with a search for lower electronic states, 3 runs (2 atoms): 36 to 37 s each on 8 vCPUs (AMD EPYC).", "rev-vdW-DF2 single point of a molecule in our DFT code, with a search for lower electronic states, 3 runs (2 atoms): 16 to 21 s each on 8 vCPUs (AMD EPYC).", "RPBE single point of a molecule in our DFT code, with a search for lower electronic states, 3 runs (2 atoms): 8 to 11 s each on 8 vCPUs (AMD EPYC).", "r²SCAN+rVV10 single point of a molecule in our DFT code, with a search for lower electronic states, 2 runs (5 atoms): 40 to 100 s each on 16 vCPUs (AMD EPYC).", "rev-vdW-DF2 single point of a molecule in our DFT code, with a search for lower electronic states (5 atoms): 27 s on 16 vCPUs (AMD EPYC).", "RPBE single point of a molecule in our DFT code, with a search for lower electronic states (5 atoms): 20 s on 16 vCPUs (AMD EPYC).", "r²SCAN+rVV10 single point of the bulk crystal in our DFT code, with a search for lower electronic states (2 atoms): 6 s on 16 vCPUs (AMD EPYC).", "rev-vdW-DF2 single point of the bulk crystal in our DFT code, with a search for lower electronic states (2 atoms): 6 s on 16 vCPUs (AMD EPYC).", "RPBE single point of the bulk crystal in our DFT code, with a search for lower electronic states (2 atoms): 4 s on 16 vCPUs (AMD EPYC)."]}